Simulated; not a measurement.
{"film": "amorphous Ga–Zn oxide (Ga:Zn = 5:1)", "defect": "one added H", "method": "Plane-wave PAW DFT in VASP 6.6.1, with the potentials In_d, Ga_d_GW, Zn, O and H, at 450 eV, in a periodic amorphous cell of about 72 metal atoms, made self-consistent at the one k-point (¼, ¼, ¼). Each run begins with a rough one in PBEsol, which in a charged cell gives a BRMIX warning, as it starts from neutral atoms. Every run is a single point at a structure that r²SCAN relaxed in our DFT code, in a cell that a learned potential had quenched. A defect's structure is a minimum from a search about one site. It needn't be the lowest there, nor its charge the stable one. The cell has one defect for about 100 O, and a uniform background cancels any charge. Its O are matched to the perfect film's by the least movement, which also names any vacant site, and a distance from the defect is from the nearest of that site and its H. r²SCAN and LAK are meta-GGAs, and HSE06 is a screened hybrid. A shift is a core electron's binding energy, as XPS sees it, less its element's mean in the perfect cell. An initial-state shift has no hole, and is that of the depth of r²SCAN's 1s level, for the metals too. A shift with the hole comes from the cost in total energy of taking an electron from one atom's O 1s, In 3d, Ga 2p or Zn 2p shell and out of the cell, while the valence electrons relax, without spin, and the atoms and the other core electrons are held. That cost less the 1s level's depth is set against its mean over eight O, or two atoms of that metal, drawn at random from the perfect cell, and the difference is added to the initial-state shift. A defect's cell is aligned with the perfect one on the levels of the half of the atoms that lie furthest from the defect. The atoms described are any hydroxyl's O, the nearest metal to any H on metal and, where electrons are trapped, the nearby metal or pair of metals whose spheres gain most s electrons in r²SCAN. Beside an H, those must also match the metals that hold the electrons in our DFT code. If that leaves no O or no metal, the most changed one is added, which is that within 4 Å whose 1s level the defect moves most, up or down. In, Ga and Zn count as bonded to O within 2.65, 2.35 and 2.5 Å, and to H within 2.45, 2.2 and 2.25, and H to O within 1.3. Sites with no such form, which can be most of them, give no value. Two sites that lead to one form count once, and a quantity is over those that have it in all its methods.", "film's_making": "The film is modelled by 8 cubic, periodic and stoichiometric cells of 174 atoms, with no surface and no hydrogen of their own. A learned potential cooled each from a melt, at 10 K/ps from 1,900 to 700 K, at no pressure. r²SCAN relaxed the cells to zero pressure, though a cube keeps a shear stress of about 1 GPa, and aged them: it put a vacancy (neutral, and +2) or a proton at each O, or a hydride beside each metal atom, relaxed, undid that and relaxed again, and kept any form that was over 0.04 eV lower with no O–O or metal–metal bond. A wider search can still find lower ones. A sputtered or ALD film isn't made so, and its structure may differ.", "known_errors": "An initial-state shift can have the wrong sign beside a defect: in our first 450 or so defects, r²SCAN's hole added 0.4 to 1.0 eV at a hydroxyl, and took 0.3 to 1.0 eV from a metal with trapped electrons, 0.2 ± 0.1 from a hydride's metal and 0.1 ± 0.2 from an O beside a vacancy. Beside a charged defect that was alone, with no free carriers, the shifts would be roughly 0.2 eV higher for each positive charge and lower for each negative one, which can be 100% of them, and that isn't added. The few drawn atoms leave the zero of the shifts with a hole unsure by about 0.04 eV, or 8% of a shift of 0.5 eV. In five defects' cells, a cutoff of 600 eV or four k-points moved r²SCAN's shifts by at most 0.01 eV, or 2% of their mean size. Between gases, such shifts were within about 5% of those of PySCF with all electrons, though each metal had only two or three gases. No larger cell was tried, and no second code has repeated a film.", "lab_check": "Against hydroxyls' measured O 1s shifts in eight crystalline hydroxides and oxyhydroxides, r²SCAN's were 14% (0.16 eV) off on average, mostly too small, which passes our bar of 25%. LAK's and HSE06's were 12% off. In amorphous InGaZnO₄, ZnGa₂O₄ and ZnAl₂O₄, seven separations of O 1s from a metal's line, less the same in that metal's own oxide, were 92% (0.23 eV) off in r²SCAN, which misses that bar, though the sources themselves scatter by 0.1 to 0.3 eV. The shifts of metal–metal bonds in GaSe and InSe had the right sign and were 33% too small, but are too few for a test. No shift at a vacancy or a hydride was checked.", "summary_of": "XPS shifts", "density_g/cm³": 5.2, "cells": 8, "the Ga 2p shift of a metal with a share of the trapped electrons at charge −1 (with two electrons trapped on metals), with the hole, in eV": {"values": 57, "how_many_of_those_are_of_a_form_that": {"leaves a lasting rearrangement of the film": 31, "is of a sort that in HSE06 is almost never as stable as charge +1, except in Ga-rich films with no In": 57, "lies over another that a wider search found at its site": 9, "is shallow in r²SCAN, and may ionise in a larger cell": 1, "relaxes to another structure in HSE06": 2}, "mean": {"r²SCAN": -0.51, "LAK": -0.54, "HSE06": -0.55}, "standard_deviation": {"r²SCAN": 0.29, "LAK": 0.3, "HSE06": 0.31}, "least": {"r²SCAN": -1.24, "LAK": -1.29, "HSE06": -1.31}, "most": {"r²SCAN": 0.06, "LAK": 0.08, "HSE06": 0.05}, "mean_by_the_atom's_neighbours,_or_for_a_hydroxyl's_H_by_its_O's": {"3 O (49 values)": {"r²SCAN": -0.51, "LAK": -0.53, "HSE06": -0.55}, "4 O (8 values)": {"r²SCAN": -0.54, "LAK": -0.56, "HSE06": -0.59}}}, "the Ga 2p shift of the most changed metal within 4 Å at charge +1, with the hole, in eV": {"values": 22, "how_many_of_those_are_of_a_form_that": {"leaves a lasting rearrangement of the film": 4, "lies over another that a wider search found at its site": 4}, "mean": {"r²SCAN": 0.31, "LAK": 0.32, "HSE06": 0.33}, "standard_deviation": {"r²SCAN": 0.27, "LAK": 0.27, "HSE06": 0.28}, "least": {"r²SCAN": -0.23, "LAK": -0.25, "HSE06": -0.25}, "most": {"r²SCAN": 0.69, "LAK": 0.7}, "mean_by_the_atom's_neighbours,_or_for_a_hydroxyl's_H_by_its_O's": {"4 O (16 values)": {"r²SCAN": 0.37, "LAK": 0.37, "HSE06": 0.39}, "5 O (5 values)": {"r²SCAN": 0.18, "LAK": 0.19, "HSE06": 0.19}}}, "the Ga 2p shift of the nearest metal to an H on metal at charge −1, with the hole, in eV": {"values": 26, "how_many_of_those_are_of_a_form_that": {"is of a sort that usually isn't the lowest at this charge": 26, "leaves a lasting rearrangement of the film": 10}, "mean": {"r²SCAN": -0.22, "LAK": -0.22, "HSE06": -0.24}, "standard_deviation": {"r²SCAN": 0.28, "LAK": 0.29, "HSE06": 0.3}, "least": {"r²SCAN": -0.73}, "most": {"r²SCAN": 0.27, "LAK": 0.29, "HSE06": 0.3}, "mean_by_the_atom's_neighbours,_or_for_a_hydroxyl's_H_by_its_O's": {"3 O and 1 H (11 values)": {"r²SCAN": -0.02, "LAK": -0.03, "HSE06": -0.03}, "4 O and 1 H (13 values)": {"r²SCAN": -0.35, "LAK": -0.34, "HSE06": -0.37}}}, "the O 1s shift of a hydroxyl's O at charge +1, with the hole, in eV": {"values": 33, "how_many_of_those_are_of_a_form_that": {"leaves a lasting rearrangement of the film": 8, "lies over another that a wider search found at its site": 4}, "mean": {"r²SCAN": 1.42, "LAK": 1.53, "HSE06": 1.44}, "standard_deviation": {"r²SCAN": 0.42, "LAK": 0.43, "HSE06": 0.44}, "least": {"r²SCAN": 0.62, "LAK": 0.71, "HSE06": 0.62}, "most": {"r²SCAN": 2.41, "LAK": 2.55, "HSE06": 2.47}, "mean_by_the_atom's_neighbours,_or_for_a_hydroxyl's_H_by_its_O's": {"Ga2 (24 values)": {"r²SCAN": 1.47, "LAK": 1.59, "HSE06": 1.5}, "Ga2Zn (3 values)": {"r²SCAN": 1.3, "LAK": 1.42, "HSE06": 1.31}, "GaZn (4 values)": {"r²SCAN": 1.17, "LAK": 1.27, "HSE06": 1.18}}}, "the O 1s shift of a hydroxyl's O at charge −1 (with two electrons trapped on metals), with the hole, in eV": {"values": 36, "how_many_of_those_are_of_a_form_that": {"leaves a lasting rearrangement of the film": 20, "is of a sort that in HSE06 is almost never as stable as charge +1, except in Ga-rich films with no In": 36, "lies over another that a wider search found at its site": 5, "is shallow in r²SCAN, and may ionise in a larger cell": 1, "relaxes to another structure in HSE06": 1}, "mean": {"r²SCAN": 0.78, "LAK": 0.89, "HSE06": 0.78}, "standard_deviation": {"r²SCAN": 0.47, "LAK": 0.48, "HSE06": 0.48}, "least": {"r²SCAN": -0.14, "LAK": -0.06, "HSE06": -0.17}, "most": {"r²SCAN": 1.69, "LAK": 1.79, "HSE06": 1.72}, "mean_by_the_atom's_neighbours,_or_for_a_hydroxyl's_H_by_its_O's": {"Ga2 (20 values)": {"r²SCAN": 0.84, "LAK": 0.95, "HSE06": 0.84}, "Ga2Zn (6 values)": {"r²SCAN": 0.66, "HSE06": 0.65}, "GaZn (7 values)": {"r²SCAN": 0.55, "LAK": 0.66, "HSE06": 0.53}}}, "the O 1s shift of the most changed O within 4 Å at charge −1, with the hole, in eV": {"values": 32, "how_many_of_those_are_of_a_form_that": {"is of a sort that usually isn't the lowest at this charge": 32, "leaves a lasting rearrangement of the film": 11}, "mean": {"r²SCAN": -0.48, "LAK": -0.49, "HSE06": -0.5}, "standard_deviation": {"r²SCAN": 0.51, "LAK": 0.52, "HSE06": 0.53}, "least": {"r²SCAN": -1.41, "LAK": -1.4, "HSE06": -1.45}, "most": {"r²SCAN": 0.8, "LAK": 0.81, "HSE06": 0.83}, "mean_by_the_atom's_neighbours,_or_for_a_hydroxyl's_H_by_its_O's": {"Ga2Zn (8 values)": {"r²SCAN": -0.73, "LAK": -0.75}, "Ga3 (18 values)": {"r²SCAN": -0.35, "LAK": -0.35, "HSE06": -0.35}, "Ga3Zn (4 values)": {"r²SCAN": -0.26, "LAK": -0.28, "HSE06": -0.27}}}, "the Zn 2p shift of a metal with a share of the trapped electrons at charge −1 (with two electrons trapped on metals), with the hole, in eV": {"values": 9, "how_many_of_those_are_of_a_form_that": {"is of a sort that in HSE06 is almost never as stable as charge +1, except in Ga-rich films with no In": 9, "is shallow in r²SCAN, and may ionise in a larger cell": 1, "leaves a lasting rearrangement of the film": 7, "lies over another that a wider search found at its site": 1}, "mean": {"r²SCAN": -0.09, "LAK": -0.13, "HSE06": -0.15}, "standard_deviation": {"r²SCAN": 0.42, "LAK": 0.44, "HSE06": 0.44}, "least": {"r²SCAN": -0.68, "HSE06": -0.78}}, "the Zn 2p shift of the most changed metal within 4 Å at charge +1, with the hole, in eV": {"values": 11, "how_many_of_those_are_of_a_form_that": {"leaves a lasting rearrangement of the film": 4}, "mean": {"r²SCAN": 0.23, "LAK": 0.23, "HSE06": 0.24}, "standard_deviation": {"r²SCAN": 0.52, "LAK": 0.53, "HSE06": 0.55}, "least": {"r²SCAN": -0.55, "LAK": -0.57, "HSE06": -0.56}, "most": {"r²SCAN": 0.97, "LAK": 0.99, "HSE06": 1.05}, "mean_by_the_atom's_neighbours,_or_for_a_hydroxyl's_H_by_its_O's": {"3 O (3 values)": {"HSE06": 0.81}, "4 O (5 values)": {"r²SCAN": 0.14, "LAK": 0.13, "HSE06": 0.14}, "5 O (3 values)": {"r²SCAN": -0.15, "LAK": -0.15, "HSE06": -0.16}}}, "the Zn 2p shift of the nearest metal to an H on metal at charge −1, with the hole, in eV": {"values": 6, "how_many_of_those_are_of_a_form_that": {"leaves a lasting rearrangement of the film": 1, "is of a sort that usually isn't the lowest at this charge": 6}, "mean": {"r²SCAN": 0.03, "LAK": 0.01, "HSE06": 0.03}, "standard_deviation": {"r²SCAN": 0.31, "LAK": 0.34, "HSE06": 0.34}, "least": {"r²SCAN": -0.28, "LAK": -0.36, "HSE06": -0.3}, "most": {"r²SCAN": 0.58, "LAK": 0.63, "HSE06": 0.62}}, "the change from the perfect film in the mean initial-state shift of the O other than a hydroxyl's within 4 Å of the defect at charge +1, in eV": {"values": 33, "how_many_of_those_are_of_a_form_that": {"leaves a lasting rearrangement of the film": 8, "lies over another that a wider search found at its site": 4}, "mean": {"r²SCAN": 0.12}, "standard_deviation": {"r²SCAN": 0.1}, "least": {"r²SCAN": -0.13}, "most": {"r²SCAN": 0.31}}, "the change from the perfect film in the mean initial-state shift of the O other than a hydroxyl's within 4 Å of the defect at charge −1 (with two electrons trapped on metals), in eV": {"values": 36, "how_many_of_those_are_of_a_form_that": {"leaves a lasting rearrangement of the film": 20, "is of a sort that in HSE06 is almost never as stable as charge +1, except in Ga-rich films with no In": 36, "lies over another that a wider search found at its site": 5, "is shallow in r²SCAN, and may ionise in a larger cell": 1, "relaxes to another structure in HSE06": 1}, "mean": {"r²SCAN": -0.07}, "standard_deviation": {"r²SCAN": 0.1}, "least": {"r²SCAN": -0.33}, "most": {"r²SCAN": 0.15}}, "the change from the perfect film in the mean initial-state shift of the O within 4 Å of the defect at charge −1, in eV": {"values": 32, "how_many_of_those_are_of_a_form_that": {"is of a sort that usually isn't the lowest at this charge": 32, "leaves a lasting rearrangement of the film": 11}, "mean": {"r²SCAN": -0.13}, "standard_deviation": {"r²SCAN": 0.11}, "least": {"r²SCAN": -0.28}, "most": {"r²SCAN": 0.19}}, "the change from the perfect film in the number of the cell's O other than a hydroxyl's with an initial-state shift of over +0.8 eV at charge +1": {"values": 33, "how_many_of_those_are_of_a_form_that": {"leaves a lasting rearrangement of the film": 8, "lies over another that a wider search found at its site": 4}, "mean": {"r²SCAN": 0.55}, "standard_deviation": {"r²SCAN": 1.15}, "least": {"r²SCAN": -1.0}, "most": {"r²SCAN": 4.0}}, "the change from the perfect film in the number of the cell's O other than a hydroxyl's with an initial-state shift of over +0.8 eV at charge −1 (with two electrons trapped on metals)": {"values": 36, "how_many_of_those_are_of_a_form_that": {"leaves a lasting rearrangement of the film": 20, "is of a sort that in HSE06 is almost never as stable as charge +1, except in Ga-rich films with no In": 36, "lies over another that a wider search found at its site": 5, "is shallow in r²SCAN, and may ionise in a larger cell": 1, "relaxes to another structure in HSE06": 1}, "mean": {"r²SCAN": -0.58}, "standard_deviation": {"r²SCAN": 1.38}, "least": {"r²SCAN": -4.0}, "most": {"r²SCAN": 2.0}}, "the change from the perfect film in the number of the cell's O with an initial-state shift of over +0.8 eV at charge −1": {"values": 32, "how_many_of_those_are_of_a_form_that": {"is of a sort that usually isn't the lowest at this charge": 32, "leaves a lasting rearrangement of the film": 11}, "mean": {"r²SCAN": -0.28}, "standard_deviation": {"r²SCAN": 0.92}, "least": {"r²SCAN": -2.0}, "most": {"r²SCAN": 2.0}}}